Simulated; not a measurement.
{"formula": "BaGa2Al4", "space_group": "Cmmm", "property": "electric field gradients and quadrupole couplings", "method": {"name": "r²SCAN", "program": "dft", "known_error": "In our tests on 74 crystals, 83 quadrupole couplings of various elements lay typically 10% from the measured ones, and within 25% four times in five, though small ones can be far off."}, "notes": ["The gradients are for atoms at rest. Vzz is the tensor's principal value of largest size. A coupling is the size of eQVzz/h, for the isotope's tabulated quadrupole moment Q (Stone, IAEA, INDC(NDS)-0833, 2021). A site's number counts its element's sites in the structure's order."], "caution": "Some of these results are doubtful; see the notes after them.", "values": {"sites": {"Ba": {"Vzz_1e21_V_per_m2": -0.64, "asymmetry": 0.8, "isotope": "137Ba", "quadrupole_coupling_size_MHz": 3.65, "highest_NQR_line_MHz": 2.01}, "Ga": {"Vzz_1e21_V_per_m2": 5.05, "asymmetry": 0.02, "isotope": "69Ga", "quadrupole_coupling_size_MHz": 20.9, "highest_NQR_line_MHz": 10.4}, "Al1": {"Vzz_1e21_V_per_m2": 1.35, "asymmetry": 0.79, "Vzz_axis": "along a", "isotope": "27Al", "quadrupole_coupling_size_MHz": 4.77, "highest_NQR_line_MHz": 1.31}, "Al2": {"Vzz_1e21_V_per_m2": 1.4, "asymmetry": 0.46, "Vzz_axis": "along c", "isotope": "27Al", "quadrupole_coupling_size_MHz": 4.96, "highest_NQR_line_MHz": 1.43}}}, "structure": {"cell": {"a": 4.478, "b": 15.052, "c": 4.368}, "sites": [["Ba", "2a", 0, 0, 0], ["Ga", "4j", 0, 0.4029, 0.5], ["Al", "4i", 0, 0.3052, 0], ["Al", "4j", 0, 0.1912, 0.5]], "relaxed_in": "r²SCAN", "starting_structure": "a calculated one from the Alexandria database"}, "ground_state": {"method": "r²SCAN", "program": "dft", "energy_above_hull_meV_per_atom": 58, "magnetic_order": "none"}, "notes_on_the_results": {"notes": ["By Löwdin's projections, Al1's p orbital along the axis of Vzz holds 0.64 electrons, and the two across it 0.71 each on average; Al2's p orbital along the axis of Vzz holds 0.60 electrons, and the two across it 0.66 each on average. These counts move charge from anions to cations, so they compare only between sites with like neighbours, and to about 0.03 electron. In our tests an imbalance of under 0.2 electron followed the gradient poorly.", "At Ba and Ga, a coarser mesh of k-points may change the gradient by up to a quarter, or by 0.04 × 10²¹ V/m² where it is small.", "Where the asymmetry is near 1, Vzz's sign and axis say little."]}, "run_times": {"this_property": ["r²SCAN single point with electric field gradients, 2 runs (7 atoms): 6 s (1,350 k-points) and 10 s (2,688 k-points) on 16 vCPUs (AMD EPYC).", "r²SCAN single point (7 atoms, 576 k-points): 17 s on 4 vCPUs (AMD EPYC).", "Together these used 5.4 vCPU-minutes."]}}